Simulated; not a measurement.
{"formula": "Cs5P5Se12", "space_group": "P-4", "property": "relaxed structure and ground state", "method": {"name": "AM05", "program": "VASP 6.6.1", "in_general": "The crystal is relaxed with density functional theory in VASP, a plane-wave PAW code, using AM05, a GGA functional, with spin. DFT starts from a learned potential's guess (PET-MAD or PET-OMat) where that lies near the starting structure, and from the starting structure too where the guess goes far. A few collinear magnetic orders are tried wherever a moment survives, and the relaxation keeps the starting symmetry unless such an order lowers it. All this is at 0 K, for perfectly ordered crystals, without zero-point energy, spin–orbit coupling, a Hubbard U or long-range dispersion forces. VASP gives the energies, forces and stresses, and our own optimiser moves the atoms and the cell, with the stress corrected for the finite cutoff."}, "structure": {"cell": {"a": 14.204, "c": 7.652}, "sites": [["Cs", "2e", 0, 0, 0.2487], ["Cs", "4h", 0.0339, 0.3168, 0.2495], ["Cs", "4h", 0.3063, 0.3422, 0.7234], ["P", "2g", 0, 0.5, 0.7391], ["P", "4h", 0.1088, 0.7426, 0.7452], ["P", "4h", 0.1943, 0.607, 0.7351], ["Se", "4h", 0.0353, 0.3186, 0.7413], ["Se", "4h", 0.1219, 0.5219, 0.9483], ["Se", "4h", 0.1448, 0.8219, 0.5116], ["Se", "4h", 0.1431, 0.8144, 0.9871], ["Se", "4h", 0.1557, 0.5376, 0.4925], ["Se", "4h", 0.3402, 0.6259, 0.7874]], "relaxed_in": "AM05", "starting_structure": "a measured one from the Crystallography Open Database", "before_relaxation": {"space_group": "P-4", "cell": {"a": 13.968, "c": 7.546}, "sites": [["Cs", "2e", 0, 0, 0.2477], ["Cs", "4h", 0.0355, 0.324, 0.2544], ["Cs", "4h", 0.3124, 0.3453, 0.7288], ["P", "2g", 0, 0.5, 0.754], ["P", "4h", 0.1125, 0.7436, 0.7463], ["P", "4h", 0.1994, 0.6076, 0.7322], ["Se", "4h", 0.0355, 0.3129, 0.7479], ["Se", "4h", 0.1275, 0.5222, 0.9526], ["Se", "4h", 0.1473, 0.822, 0.5089], ["Se", "4h", 0.1492, 0.8144, 0.991], ["Se", "4h", 0.1651, 0.5356, 0.4867], ["Se", "4h", 0.3466, 0.6302, 0.7868]]}}, "values": {"volume_Å3_per_atom": 35.09, "density_g_per_cm3": 3.8, "formation_energy_eV_per_atom": -0.632, "band_gap_eV": 1.56, "least_direct_gap_eV": 1.63, "magnetic_order": "none"}, "measured": ["Measured at 292 K: a = 13.968 Å and c = 7.546 Å (Chung et al., Chemical Communications, 2007; COD 7102351). The relaxed volume is 4.9% larger. In the measured cell, the relaxed fractional coordinates put every atom within 0.15 Å of its measured place."], "notes_on_the_results": {"notes": ["Relaxed Cs₅P₅Se₁₂: space group P-4, 44 atoms in the primitive cell, 35.09 Å³ per atom, 3.80 g/cm³", "Neighbours: Cs1 has 8 Se at 3.74 to 3.88 Å, 2 Cs at 3.81 and 3.85 Å and 2 P at 3.97 Å [2 more Se at 4.55 Å]. Cs2 has 10 Se at 3.68 to 4.04 Å. Cs3 has 9 Se at 3.80 to 4.09 Å [1 more Se at 4.70 Å]. P1 has 4 Se (2 at 2.38 and 2 at 2.63 Å). P2 has 3 Se (2 at 2.17 and 1 at 2.22 Å), 1 P at 2.28 Å and 1 Cs at 3.97 Å. P3 has 3 Se (1 at 2.13, 1 at 2.17 and 1 at 2.28 Å) and 1 P at 2.28 Å. Se1 has 2 P at 2.22 and 2.63 Å (102° apart) and 3 Cs (1 at 3.76, 1 at 3.87 and 1 at 3.89 Å). Se2 has 2 P at 2.28 and 2.38 Å (85° apart) and 3 Cs (1 at 3.92, 1 at 3.93 and 1 at 4.04 Å). Se3 and Se4 have 1 P at 2.17 Å and 5 Cs at 3.68 to 3.98 Å. Se5 has 1 P at 2.17 Å and 4 Cs at 3.83 to 4.04 Å. Se6 has 1 P at 2.13 Å and 3 Cs (1 at 3.87, 1 at 4.03 and 1 at 4.09 Å).", "Formation energy: −0.632 eV per atom, from bcc Cs (space group Im-3m), black P (space group Cmce; measured enthalpies usually start from red P or else from white P, which lies higher) and trigonal Se (space group P3_121).", "Magnetism: no moments survive from a start with parallel spins.", "Band gap (AM05): 1.56 eV, indirect, from Γ to M. The least direct gap is 1.63 eV, at M."]}, "run_times": {"this_calculation": ["The learned potential PET-MAD, first guess at the structure, which DFT may not use (44 atoms): 14 s on 4 vCPUs (AMD EPYC).", "VASP, AM05 single point (44 atoms, 4 k-points, spin-polarised, light settings): 5.5 min on 32 vCPUs (AMD EPYC).", "The learned potential PET-OMat, finite-difference Hessian to precondition DFT's relaxation, 3 runs (44 atoms): 13 to 14 s each on 4 vCPUs (AMD EPYC), summing to 40 s.", "VASP, AM05 relaxation, 3 runs (44 atoms): from 23 min (4 k-points, 5 steps) to 35 min (4 k-points, 6 steps) on 32 vCPUs (AMD EPYC), summing to 87 min.", "VASP, AM05 single point with band energies (44 atoms, 8 k-points, bands at 17 k-points): 9.2 min on 32 vCPUs (AMD EPYC).", "Together these used 54 vCPU-hours."]}}